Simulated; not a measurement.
{"material": "amorphous SiO₂/largely crystalline HfO₂ with an oxide layer of 75% Te and 25% Sr", "family": "dipole layers between amorphous silica and largely crystalline hafnia", "design": {"dopant": "Sr", "codopant": "Te", "share": 75}, "added_cations_1e14_per_cm2": {"Sr": 1.81, "Te": 5.44}, "method": "Learned potentials made this structure. NEP89 quenched the two films, and PET-MAD relaxed them, and then, with every mass set to 25 u, melted the middle of the stack at 5000 K, held it at 3200 K for 4.5 ps, cooled it to 1400 K in 9 ps and then to 100 K, and relaxed it. r²SCAN at 500 eV (PAW, Γ point, dipole correction) then relaxed it for up to 12 steps, towards 0.12 eV/Å. Atoms tagged 0 stayed where the potentials put them, and those tagged 2 moved as one body. The undoped stacks' and crystalline oxides' values were calculated beforehand in the DFT code, with the same PAW files. A threshold shift is the vacuum step of a blank, which is the same stack with a layer of HfO₂, less this stack's.", "check_against_measurements": "This method missed its check: for six elements, differences between mean shifts were 0.32 V off, where 0.25 was allowed and predicting no change gives 0.44. That supports a large change's direction, and not its size. The other quantities are unchecked. Measured with Sr alone, in other stacks: the most negative of five caps of unknown dose (Kirsch et al., Applied Physics Letters, 2008), whose shifts were 0.25 to 0.6 V in size (Sivasubramani et al., VLSI Symposium 2007). No measured shift was compared for Te.", "limits": "There is no silicon channel, gate metal or fixed charge, and the layer was put at the interface by hand. The potentials have no explicit long-range electrostatics. PET-MAD's energies favour large dipoles more than r²SCAN's do, so it probably exaggerates differences between layers. The slab's free faces can set its gap. The melt's height is fixed by an assumed volume for each oxide, which the added thickness mostly repeats.", "note": "This is one small glass. Its step scatters from glass to glass by 0.6 to 1.2 V, depending on the layer, so only the mean of many is a prediction. A state's shares are as the DFT code divides it among the atoms, and another division would give other shares.", "zero_of_the_shifts": "The blank only adds HfO₂ to HfO₂, which should shift nothing, yet its vacuum step lies 0.26 ± 0.05 V from that of the stack with no layer, for an unknown cause. So the zero of these shifts is unsure by about that much, and those from the blank were mostly more negative than the measured ones.", "threshold_shift_of_all_cells_V": {"mean": -0.873, "standard_error": 0.079, "cells": 127, "mean_from_the_stack_with_no_layer": -0.61}, "r2SCAN": {"vacuum_step_hafnia_less_silica_eV": -0.212, "slab_gap_eV": 3.183, "highest_filled_state_shares": {"Si": 0.0, "O": 0.95, "Hf": 0.05, "Te": 0.0, "Sr": 0.0}, "lowest_empty_state_shares": {"Si": 0.01, "O": 0.43, "Hf": 0.02, "Te": 0.54, "Sr": 0.0}, "threshold_shift_V": -1.583, "largest_force_left_eV_per_angstrom": 0.172, "dopants": {"Sr": {"effective_coordination_number": 6.69, "oxygen_bond_angstrom": 2.564, "share_of_its_oxygens_on_Si": 0.0, "share_of_its_oxygens_on_Hf": 0.69}, "Te": {"effective_coordination_number": 3.09, "oxygen_bond_angstrom": 1.898, "share_of_its_oxygens_on_Si": 0.06, "share_of_its_oxygens_on_Hf": 0.5}}, "Si_O_Si_bridges": 47, "oxygens_on_one_Si": 2, "O_O_bonds": 0}, "structure_from_the_learned_potentials": {"cell_angstrom": [10.5, 10.5, 30.0], "elements": "Si O O Si O O Si O O O O O O O O O O O Si Si O Si O O O O Si Si O O Si O O Si Si O Si O Si Si O O O O Si Si O O O O O O O Si Si O O O Si Si Si O O Si O O O Si O O O Si O O O O Hf O O O O Hf O O O O Hf O O O O O O Hf O Hf O O Hf O O O O Hf Hf Hf Hf Hf O Hf Hf Hf Hf O Hf Hf Hf O Hf O O O O Hf O Hf O O O O O O O O O O Hf O O Hf O Hf O O Te Te O O Sr O Sr O O O Te Te O O O O Te O O O O Te", "tags": "0010011010001101100100001001101110110010011110000110110111001001011101011112112111121122221212222122122211212111212211221112211122121222112221121111111111111111111111", "positions_angstrom": [[9.808, 4.388, 6.14], [6.827, 3.411, 7.934], [9.924, 6.98, 12.237], [0.954, 9.727, 6.588], [6.502, 7.398, 5.592], [4.876, 6.715, 10.029], [2.986, 4.486, 9.288], [2.878, 5.903, 8.496], [8.691, 7.522, 9.922], [0.759, 0.532, 5.602], [5.803, 4.938, 6.144], [9.678, 7.114, 7.596], [4.58, 8.241, 14.923], [5.866, 2.93, 12.391], [9.866, 4.404, 7.755], [3.084, 8.38, 9.311], [9.469, 0.543, 12.074], [4.779, 7.23, 7.429], [6.358, 0.833, 6.576], [8.259, 0.824, 11.053], [8.28, 4.0, 5.746], [10.03, 7.358, 6.032], [0.396, 3.266, 5.647], [7.738, 0.859, 7.474], [6.312, 4.447, 10.28], [0.888, 8.255, 5.906], [6.811, 3.658, 6.338], [10.141, 7.185, 10.654], [2.643, 9.773, 11.479], [4.859, 0.7, 7.292], [0.124, 4.589, 9.173], [2.985, 7.195, 11.737], [6.775, 0.403, 11.625], [3.263, 0.778, 7.726], [5.812, 3.382, 9.17], [3.294, 4.761, 10.877], [3.914, 7.117, 8.772], [10.159, 9.804, 7.61], [5.648, 1.603, 11.444], [6.037, 6.415, 6.787], [4.265, 3.652, 8.753], [0.638, 0.594, 13.931], [5.775, 1.924, 9.86], [1.546, 3.792, 9.11], [4.131, 6.086, 11.335], [0.844, 1.93, 6.452], [7.196, 6.24, 7.946], [6.655, 10.052, 5.595], [10.175, 5.834, 5.466], [1.458, 1.575, 11.51], [0.401, 6.086, 9.72], [2.39, 1.992, 7.015], [0.749, 8.389, 10.541], [2.786, 0.794, 10.962], [7.415, 8.677, 5.989], [2.409, 6.399, 15.743], [9.74, 4.089, 10.405], [3.044, 0.916, 9.358], [9.21, 0.554, 8.121], [8.287, 7.394, 8.364], [0.259, 1.449, 12.634], [6.299, 2.237, 5.731], [8.869, 8.301, 5.344], [2.348, 8.383, 10.765], [10.222, 1.77, 7.652], [8.107, 2.419, 11.025], [4.118, 1.246, 11.769], [6.337, 4.416, 11.899], [7.6, 8.695, 7.631], [8.828, 0.27, 9.66], [2.43, 9.941, 7.256], [9.001, 3.576, 11.706], [4.67, 0.23, 18.831], [9.678, 0.055, 20.933], [6.376, 5.292, 21.009], [6.34, 8.921, 24.644], [6.427, 3.968, 19.376], [2.116, 1.451, 16.451], [2.842, 8.924, 24.646], [4.975, 4.175, 15.079], [2.466, 6.338, 18.465], [2.79, 9.729, 19.189], [8.52, 2.889, 19.537], [4.586, 6.518, 22.642], [9.754, 5.256, 20.914], [4.218, 8.341, 19.647], [4.584, 2.52, 24.218], [9.838, 6.482, 24.603], [1.088, 9.243, 22.833], [2.838, 3.669, 24.656], [6.365, 3.288, 17.415], [6.336, 1.227, 24.589], [6.392, 2.486, 20.731], [2.838, 10.358, 23.113], [1.08, 1.272, 22.633], [6.34, 10.358, 23.116], [4.584, 1.268, 22.632], [4.236, 3.05, 19.645], [9.839, 10.362, 23.119], [9.84, 8.926, 24.651], [7.938, 5.297, 18.898], [4.589, 9.241, 22.827], [8.088, 1.271, 22.637], [4.59, 7.774, 24.223], [2.996, 4.446, 18.96], [8.074, 1.243, 20.528], [1.086, 2.52, 24.223], [4.73, 6.649, 20.56], [6.333, 3.669, 24.646], [0.958, 6.44, 20.375], [8.126, 6.659, 20.456], [9.808, 4.263, 18.904], [8.091, 7.774, 24.223], [5.298, 5.599, 12.378], [6.336, 5.109, 23.122], [2.837, 5.11, 23.128], [6.304, 9.25, 19.254], [3.162, 3.913, 17.049], [1.089, 7.776, 24.228], [9.836, 1.23, 24.593], [7.975, 0.036, 18.914], [10.413, 6.242, 18.503], [8.065, 8.081, 18.899], [9.838, 5.112, 23.129], [8.092, 6.52, 22.641], [1.172, 7.307, 17.256], [2.986, 0.184, 20.92], [6.421, 7.81, 20.708], [8.089, 3.994, 22.836], [8.092, 9.243, 22.83], [9.811, 7.775, 20.749], [2.838, 6.481, 24.599], [6.309, 0.006, 20.947], [2.834, 1.227, 24.584], [1.087, 3.996, 22.841], [6.341, 6.478, 24.593], [9.79, 9.243, 19.331], [7.036, 5.637, 15.959], [4.584, 3.991, 22.831], [8.086, 2.523, 24.223], [9.836, 3.671, 24.655], [4.676, 1.354, 20.548], [2.909, 5.642, 20.933], [1.084, 6.523, 22.645], [3.221, 2.894, 15.465], [4.481, 9.564, 16.161], [1.166, 4.207, 19.65], [10.301, 8.782, 17.36], [8.324, 7.616, 16.434], [8.884, 8.94, 14.501], [4.63, 6.295, 16.525], [4.947, 5.455, 18.907], [1.949, 3.858, 14.538], [7.897, 4.585, 12.387], [10.283, 8.997, 13.337], [0.328, 1.16, 16.974], [10.06, 2.948, 12.772], [5.847, 8.713, 17.26], [2.913, 8.966, 17.165], [1.337, 8.369, 19.513], [6.76, 3.84, 15.656], [10.403, 2.961, 17.425], [1.1, 8.075, 14.413], [0.898, 0.398, 18.637], [10.383, 6.177, 15.839], [1.137, 6.054, 14.415]]}, "structure_after_r2SCAN": {"cell_angstrom": [10.5, 10.5, 30.0], "elements": "Si O O Si O O Si O O O O O O O O O O O Si Si O Si O O O O Si Si O O Si O O Si Si O Si O Si Si O O O O Si Si O O O O O O O Si Si O O O Si Si Si O O Si O O O Si O O O Si O O O O Hf O O O O Hf O O O O Hf O O O O O O Hf O Hf O O Hf O O O O Hf Hf Hf Hf Hf O Hf Hf Hf Hf O Hf Hf Hf O Hf O O O O Hf O Hf O O O O O O O O O O Hf O O Hf O Hf O O Te Te O O Sr O Sr O O O Te Te O O O O Te O O O O Te", "tags": "0010011010001101100100001001101110110010011110000110110111001001011101011112112111121122221212222122122211212111212211221112211122121222112221121111111111111111111111", "positions_angstrom": [[9.808, 4.388, 6.14], [6.827, 3.411, 7.934], [9.912, 6.868, 12.134], [0.954, 9.727, 6.588], [6.502, 7.398, 5.592], [4.887, 6.692, 10.016], [2.987, 4.485, 9.291], [2.878, 5.903, 8.496], [8.713, 7.541, 9.908], [0.759, 0.532, 5.602], [5.803, 4.938, 6.144], [9.678, 7.114, 7.596], [5.551, 7.66, 14.759], [5.934, 2.856, 12.337], [9.866, 4.404, 7.755], [3.085, 8.375, 9.313], [9.62, 0.451, 12.177], [4.779, 7.23, 7.429], [6.358, 0.833, 6.576], [8.426, 0.756, 11.134], [8.28, 4.0, 5.746], [10.03, 7.358, 6.032], [0.396, 3.266, 5.647], [7.738, 0.859, 7.474], [6.336, 4.415, 10.284], [0.888, 8.255, 5.906], [6.811, 3.658, 6.338], [10.178, 7.185, 10.562], [2.694, 9.751, 11.494], [4.859, 0.7, 7.292], [0.131, 4.586, 9.166], [3.026, 7.179, 11.734], [6.898, 0.358, 11.622], [3.263, 0.778, 7.726], [5.818, 3.363, 9.175], [3.297, 4.757, 10.873], [3.914, 7.117, 8.772], [10.159, 9.804, 7.61], [5.75, 1.526, 11.401], [6.037, 6.415, 6.787], [4.265, 3.652, 8.753], [0.822, 0.908, 14.157], [5.839, 1.888, 9.823], [1.547, 3.785, 9.114], [4.168, 6.061, 11.338], [0.844, 1.93, 6.452], [7.196, 6.24, 7.946], [6.655, 10.052, 5.595], [10.175, 5.834, 5.466], [1.53, 1.546, 11.556], [0.442, 6.103, 9.644], [2.39, 1.992, 7.015], [0.777, 8.382, 10.588], [2.836, 0.774, 10.981], [7.415, 8.677, 5.989], [3.167, 5.99, 15.314], [9.721, 4.17, 10.405], [3.057, 0.904, 9.359], [9.21, 0.554, 8.121], [8.287, 7.394, 8.364], [0.37, 1.433, 12.761], [6.299, 2.237, 5.731], [8.869, 8.301, 5.344], [2.388, 8.373, 10.785], [10.222, 1.77, 7.652], [8.252, 2.348, 11.053], [4.226, 1.15, 11.73], [6.375, 4.361, 11.906], [7.6, 8.695, 7.631], [8.913, 0.252, 9.678], [2.43, 9.941, 7.256], [9.072, 3.558, 11.718], [5.686, -0.488, 18.679], [10.702, -0.644, 20.771], [7.398, 4.568, 20.843], [7.353, 8.193, 24.49], [7.438, 3.263, 19.208], [2.956, 0.662, 16.079], [3.855, 8.196, 24.491], [5.78, 3.462, 15.059], [3.556, 5.567, 18.032], [3.799, 9.001, 19.016], [9.569, 2.205, 19.422], [5.6, 5.791, 22.487], [10.747, 4.539, 20.772], [5.214, 7.607, 19.505], [5.598, 1.793, 24.063], [10.851, 5.754, 24.448], [2.101, 8.515, 22.678], [3.851, 2.941, 24.501], [7.335, 2.523, 17.262], [7.349, 0.5, 24.434], [7.397, 1.764, 20.528], [3.852, 9.63, 22.958], [2.094, 0.545, 22.478], [7.353, 9.631, 22.961], [5.597, 0.54, 22.478], [5.212, 2.339, 19.501], [10.853, 9.635, 22.964], [10.853, 8.198, 24.496], [8.954, 4.598, 18.707], [5.602, 8.513, 22.672], [9.102, 0.544, 22.482], [5.603, 7.047, 24.068], [4.003, 3.738, 18.767], [9.094, 0.542, 20.373], [2.099, 1.793, 24.068], [5.751, 5.924, 20.4], [7.346, 2.942, 24.491], [1.931, 5.722, 20.286], [9.149, 5.945, 20.322], [10.827, 3.552, 18.708], [9.104, 7.047, 24.069], [5.31, 5.524, 12.378], [7.35, 4.381, 22.967], [3.85, 4.382, 22.974], [7.311, 8.535, 19.13], [3.98, 3.013, 16.9], [2.102, 7.049, 24.073], [10.85, 0.502, 24.439], [8.983, -0.665, 18.765], [11.405, 5.572, 18.437], [9.082, 7.382, 18.804], [10.852, 4.384, 22.974], [9.105, 5.793, 22.486], [2.107, 6.582, 17.12], [3.992, -0.553, 20.752], [7.428, 7.088, 20.566], [9.102, 3.267, 22.681], [9.106, 8.516, 22.676], [10.834, 7.086, 20.634], [3.852, 5.754, 24.444], [7.319, -0.705, 20.798], [3.847, 0.5, 24.429], [2.101, 3.268, 22.686], [7.355, 5.751, 24.439], [10.809, 8.545, 19.193], [7.879, 4.874, 15.771], [5.597, 3.264, 22.676], [9.1, 1.795, 24.068], [10.849, 2.944, 24.5], [5.673, 0.64, 20.392], [3.911, 4.97, 20.718], [2.098, 5.796, 22.49], [4.005, 2.177, 15.245], [5.572, 8.924, 16.043], [2.173, 3.562, 19.476], [11.246, 8.04, 17.206], [9.25, 6.694, 16.481], [8.91, 8.176, 14.526], [5.435, 5.681, 16.272], [5.954, 4.732, 18.728], [2.795, 3.339, 14.411], [7.931, 4.532, 12.39], [10.363, 8.307, 13.462], [1.206, 0.416, 16.751], [10.158, 2.966, 12.76], [6.846, 7.959, 17.135], [3.987, 8.324, 16.991], [2.376, 7.584, 19.293], [7.586, 3.092, 15.5], [11.385, 2.196, 17.271], [0.999, 7.156, 14.424], [1.896, -0.347, 18.402], [11.349, 5.079, 15.982], [1.789, 5.183, 14.356]]}, "run_times": ["melt and quench of 2 cells with the learned potential PET-MAD, 64 runs (166 atoms): 2,461 to 4,590 s each on 4 vCPUs (AMD EPYC, Intel Xeon).", "r²SCAN relaxation, 128 runs (166 atoms): 135 to 1,340 s each on 16 vCPUs (AMD EPYC, Intel Xeon).", "HSE06 single point, 3 runs (166 atoms): 553 to 999 s each on 16 vCPUs (AMD EPYC, Intel Xeon)."]}